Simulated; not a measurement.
{"property": "binding energies and charge levels of a defect pair", "host": "zircon, ZrSiO₄", "formula": "ZrSiO4", "space_group": "I4_1/amd", "defect": "P on a site of Si next to an interstitial H", "symbol": "P_Si–H_i", "method": "The defects' values and the gaps are calculated by DFT, and not measured. The main ones are the hybrid HSE06's, with PBE0's and r²SCAN's beside them where those were obtained. The program is the DFT code, a plane-wave PAW code, at 420 eV, with one mean-value k-point in each supercell. In every functional the cell is held at r²SCAN's lattice, and the host's sites and the distances between them are r²SCAN's. At each charge r²SCAN relaxed many starts in the small cell (sites, bonds made or broken, spins and random moves), and the best of those in the main cell. HSE06 then relaxed the best few at the charges that might be stable, with further starts where a carrier might settle on one atom. PBE0, whose gap is wider, relaxed HSE06's lowest states again. Charged cells have Kumagai and Oba's correction (Phys. Rev. B 89, 195205), by our own code, with the static permittivity. Band edges are the perfect crystal's in the same functional, a hybrid's from a coarse mesh plus r²SCAN's change to a fine one, and they aren't shifted to the measured gap. As a check of the size, r²SCAN's lowest structures were relaxed again in the large cell. There is no spin–orbit coupling, dispersion term or vibrational energy. Each run's spin is collinear and fixed. Open shells with no net spin were tried only on dangling bonds in a covalent crystal, or where some moments had turned over by themselves. Holes on separate anions were mostly tried only with parallel spins, so their net spin is undecided.", "known_error": "Against 60 measured levels of pairs, most of them in Si and none a deep one in an oxide, this method's HSE06 missed by 0.09 eV on average and by at most 0.42, so close levels or spins may be in the wrong order, and 14 of the 60 came out metastable or at or beyond a band's edge. Against 18 measured binding energies HSE06 missed by 0.21 eV on average and by at most 0.74, nearly always binding too strongly. Other functionals' values weren't checked against measurements. Levels in wide-gap oxides and nitrides are probably less sure, since they move with the share of exact exchange. The large cell moved about 95% of r²SCAN's levels and bindings by 0.09 eV or less, though it tends to move a layered host's further. Searching 61 defects again, with three times the random moves, found a lower state in HSE06 for 5 of them, by 0.2 to 0.5 eV, and at 7 of 183 stable charges.", "definitions": "The two parts are nearest neighbours of their kinds of site, and an interstitial lies beside its partner or on an atom beside it. A binding energy is the separate parts' energy less the pair's, so it's positive where they attract. At a fixed charge the parts share it in the cheapest way that their counted states allow, which may leave a hole (h⁺) or an electron (e⁻) to the crystal. At a given Fermi level each has its own stable charge, and electrons come and go at that level. A neutral defect is the lowest of its neutral state and its charged ones with their carriers given to the crystal, at the band's edge or self-trapped. Each charge has the lowest sites, shape and spin that were found for it, so a level may join states on unlike sites. Levels are thermodynamic. Stable charges, structures and unlabelled values are HSE06's. A level at or just beyond an edge is of a localised state, and may lie inside the real gap, above all where HSE06's is too narrow. Another functional's values are for the same charges, from its own valence band, and may lie outside its own gap. They're left out where no such state was obtained in it, or its lowest isn't counted. A state isn't counted if a carrier has over 30% of its weight spread on the far half of the atoms, so shallow, hydrogen-like levels are missing, and such a donor or acceptor shows as charged across the gap. Nor is one in which the host breaks down at an extreme charge, by joining its anions with more holes than the parts bring or by further atoms leaving their sites, though most that have a milder charge's shape do count, as do most pairs with v_O at +2. Such states weren't searched in full. A state's energy is its cell's less the perfect cell's, with its electrons exchanged at the valence band's top and no reservoir for its atoms. Its nearest atoms are in Å from its middle. An atom's moment is the spin in its share of the cell, which can be a neighbour's dangling bond's. A small v is a vacancy.", "notes_with_values_in_HSE06_unless_they_name_another_method": ["Some of these results are doubtful; see the notes after them."], "band_gap_eV": {"HSE06": 6.45, "PBE0": 7.23, "r2SCAN": 5.24}, "binding_energies": {"at_fixed_charge": [{"reaction": "P_Si(+1) + H_i(+1) → P_Si–H_i(+2)", "binding_eV": {"HSE06": -0.34, "PBE0": -0.34, "r2SCAN": -0.34, "r2SCAN_in_the_large_cell": -0.35}}, {"reaction": "P_Si(+1) + H_i(-1) → P_Si–H_i(0)", "binding_eV": {"HSE06": 0.56, "PBE0": 0.57, "r2SCAN": 0.57, "r2SCAN_in_the_large_cell": 0.58}}, {"reaction": "P_Si(-1) + H_i(-1) → P_Si–H_i(-2)", "binding_eV": {"HSE06": 0.13, "PBE0": 0.15, "r2SCAN": 0.16, "r2SCAN_in_the_large_cell": 0.17}}], "by_fermi_level_in_HSE06": [{"fermi_level": "the valence band's top", "reaction": "P_Si(+1) + H_i(+1) → P_Si–H_i(+2)", "binding_eV": {"HSE06": -0.34}}, {"fermi_level": "mid-gap", "reaction": "P_Si(+1) + H_i(+1) → P_Si–H_i(+2)", "binding_eV": {"HSE06": -0.34}}, {"fermi_level": "the host's own trapped electron's", "reaction": "P_Si(-3) + H_i(-1) → P_Si–H_i(-2) + 2 e⁻", "binding_eV": {"HSE06": -0.15}}], "between_neutral_defects_in_HSE06": {"binding_eV": {"HSE06": 2.89}, "with_their_carriers_in_the_crystal": []}}, "stable_charges_in_HSE06": [2, 0, -2], "charge_transition_levels": [{"transition": "(+2/0)", "above_valence_band_eV": {"HSE06": 4.27, "PBE0": 4.66, "r2SCAN": 3.4, "r2SCAN_in_the_large_cell": 3.39}, "below_conduction_band_in_HSE06_eV": 2.18}, {"transition": "(0/-2)", "above_valence_band_eV": {"HSE06": 5.82, "PBE0": 6.22, "r2SCAN": 5.0, "r2SCAN_in_the_large_cell": 5.0}, "below_conduction_band_in_HSE06_eV": 0.63}], "levels_of_metastable_charges_between": [{"transition": "(+2/+1)", "above_valence_band_eV": {"HSE06": 5.53, "r2SCAN": 4.7}, "below_conduction_band_in_HSE06_eV": 0.92}, {"transition": "(+1/0)", "above_valence_band_eV": {"HSE06": 3.01, "r2SCAN": 2.1}, "below_conduction_band_in_HSE06_eV": 3.44}, {"transition": "(0/-1)", "above_valence_band_eV": {"HSE06": 6.15, "r2SCAN": 5.29}, "below_conduction_band_in_HSE06_eV": 0.3}, {"transition": "(-1/-2)", "above_valence_band_eV": {"HSE06": 5.49, "r2SCAN": 4.7}, "below_conduction_band_in_HSE06_eV": 0.96}], "parts_alone": {"P_Si": {"stable_charges_in_HSE06": [1, -1, -3], "charge_transition_levels": [{"transition": "(+1/-1)", "above_valence_band_eV": {"HSE06": 5.6, "PBE0": 6.0, "r2SCAN": 4.79, "r2SCAN_in_the_large_cell": 4.79}, "below_conduction_band_in_HSE06_eV": 0.85}, {"transition": "(-1/-3)", "above_valence_band_eV": {"HSE06": 6.22, "PBE0": 6.62, "r2SCAN": 5.37, "r2SCAN_in_the_large_cell": 5.39}, "below_conduction_band_in_HSE06_eV": 0.23}], "levels_of_metastable_charges_between": [{"transition": "(+1/0)", "above_valence_band_eV": {"HSE06": 5.96, "PBE0": 6.35, "r2SCAN": 5.07, "r2SCAN_in_the_large_cell": 5.07}, "below_conduction_band_in_HSE06_eV": 0.5}, {"transition": "(0/-1)", "above_valence_band_eV": {"HSE06": 5.25, "PBE0": 5.65, "r2SCAN": 4.52, "r2SCAN_in_the_large_cell": 4.51}, "below_conduction_band_in_HSE06_eV": 1.2}, {"transition": "(-2/-3)", "above_valence_band_eV": {"HSE06": 5.42, "r2SCAN": 4.68}, "below_conduction_band_in_HSE06_eV": 1.04}]}, "H_i": {"stable_charges_in_HSE06": [1, -1], "charge_transition_levels": [{"transition": "(+1/-1)", "above_valence_band_eV": {"HSE06": 4.72, "PBE0": 5.12, "r2SCAN": 3.85, "r2SCAN_in_the_large_cell": 3.85}, "below_conduction_band_in_HSE06_eV": 1.73}], "levels_of_metastable_charges_between": [{"transition": "(+1/0)", "above_valence_band_eV": {"HSE06": 5.81, "r2SCAN": 5.03}, "below_conduction_band_in_HSE06_eV": 0.64}, {"transition": "(0/-1)", "above_valence_band_eV": {"HSE06": 3.63, "r2SCAN": 2.67}, "below_conduction_band_in_HSE06_eV": 2.82}]}}, "states": [{"method": "HSE06", "charge": 2, "stable_for_fermi_levels_eV": [0.0, 4.27], "net_spin_μB": 0, "structure": "One P lies on a 4-fold site of Si, with 4 O at 1.53 to 1.55 Å. One H lies between the sites, with 1 O at 0.98 Å. Those two atoms are 2.57 Å apart.", "energy_eV": {"HSE06": -139.982}, "of_which_Kumagai_Oba_correction_eV": 0.533, "nearest_atoms": ["P -1.03 0.70 0.31", "H 1.03 -0.70 -0.31", "O 2.00 -0.55 -0.25", "O -2.21 0.66 1.28", "O -1.05 1.86 -0.70", "O 0.15 0.72 1.30", "O -0.92 -0.49 -0.67", "Si 2.25 0.80 -1.27", "O 0.20 -2.63 0.71", "O 1.05 -2.67 -1.61", "O 1.02 0.78 -2.30", "Zr 2.31 -2.79 0.30", "O 2.27 -1.41 2.16", "O 2.31 1.88 -0.10", "Zr 2.32 0.72 1.86"], "next_state_found": {"method": "HSE06", "higher_by_eV": {"HSE06": 0.48}, "net_spin_μB": 0, "structure": "One P lies on a 4-fold site of Si, with 4 O at 1.50 to 1.62 Å. One H lies between the sites, with 1 O at 1.01 Å. Those two atoms are 2.12 Å apart."}}, {"method": "HSE06", "charge": 1, "stable_for_fermi_levels_eV": null, "net_spin_μB": 1, "structure": "One P lies on a 4-fold site of Si, with 4 O at 1.52 to 1.55 Å. One H lies between the sites, with 1 O at 0.98 Å. Those two atoms are 2.59 Å apart. Its largest moments, in μB, are 0.71 on Zr.", "energy_eV": {"HSE06": -134.45}, "of_which_Kumagai_Oba_correction_eV": 0.15}, {"method": "HSE06", "charge": 0, "stable_for_fermi_levels_eV": [4.27, 5.82], "net_spin_μB": 0, "structure": "One P lies on a 4-fold site of Si, with 1 H at 1.39 Å and 4 O at 1.60 to 1.66 Å. One H lies between the sites, with 1 P at 1.39 Å, 6 O at 1.98 to 2.28 Å and 1 Si at 1.99 Å. Those two atoms are 1.39 Å apart.", "energy_eV": {"HSE06": -131.44}, "of_which_Kumagai_Oba_correction_eV": 0, "nearest_atoms": ["P 0.62 -0.01 0.32", "H -0.62 0.01 -0.32", "O 1.03 -1.23 -0.63", "O 1.04 1.22 -0.63", "O -0.34 -0.01 1.64", "O 1.90 -0.01 1.37", "Si -2.45 -0.01 -1.10", "O -1.27 -0.01 -2.24", "O -2.51 1.21 -0.01", "O -2.51 -1.22 -0.01", "Zr 0.86 -0.01 -2.63", "Zr -2.51 -0.01 1.92"], "next_state_found": {"method": "HSE06", "higher_by_eV": {"HSE06": 0.34}, "net_spin_μB": 0, "structure": "One P lies between the sites, with 3 O at 1.56 to 1.59 Å and 1 Si at 2.31 Å. One H lies between the sites, with 1 O at 0.96 Å. A 4-fold site of Si is empty, 1.15 Å from the P and 1.30 Å from the H. Those two atoms are 2.39 Å apart."}}, {"method": "HSE06", "charge": -1, "stable_for_fermi_levels_eV": null, "net_spin_μB": 1, "structure": "One P lies 0.30 Å from a 4-fold site of Si, with 1 H at 1.38 Å and 4 O at 1.58 to 1.70 Å. One H lies between the sites, with 1 P at 1.38 Å, 3 O at 2.00 to 2.04 Å and 1 Si at 2.40 Å. Those two atoms are 1.38 Å apart. Its largest moments, in μB, are 0.72 on Zr.", "energy_eV": {"HSE06": -125.292}, "of_which_Kumagai_Oba_correction_eV": 0.088}, {"method": "HSE06", "charge": -2, "stable_for_fermi_levels_eV": [5.82, 6.45], "net_spin_μB": 0, "structure": "One P lies 0.94 Å from a 4-fold site of Si, with 1 H at 1.38 Å, 3 O at 1.64 to 1.82 Å and 1 Si at 2.47 Å. One H lies between the sites, with 1 P at 1.38 Å and 4 O at 1.99 to 2.30 Å. Those two atoms are 1.38 Å apart.", "energy_eV": {"HSE06": -119.799}, "of_which_Kumagai_Oba_correction_eV": 0.423, "nearest_atoms": ["P 0.45 0.34 0.39", "H -0.45 -0.34 -0.39", "O 1.70 -0.42 1.14", "O 1.10 0.80 -1.09", "O -0.64 -0.50 1.59", "O 0.73 -1.84 -1.19", "O -1.47 -0.50 -2.45", "Si -2.66 -0.53 -1.35", "O -2.68 0.68 -0.26", "Si 0.56 2.54 1.52", "O -2.66 -1.75 -0.27", "Zr 0.68 -0.61 -2.79", "O 0.63 1.54 2.85", "O -0.67 2.97 0.50", "O 1.85 2.85 0.52", "Zr 0.57 -0.56 3.22"], "next_state_found": {"method": "HSE06", "higher_by_eV": {"HSE06": 0.52}, "net_spin_μB": 0, "structure": "One P lies 0.50 Å from a 4-fold site of Si, with 1 H at 1.39 Å and 3 O at 1.70 to 1.91 Å. One H lies between the sites, with 1 P at 1.39 Å, 5 O at 2.02 to 2.27 Å and 1 Si at 2.03 Å. Those two atoms are 1.39 Å apart."}}], "search": {"charges_tried": [-8, -7, -6, -5, -4, -3, -2, -1, 0, 1, 2], "r2SCAN_relaxations_in_the_small_cell": 636, "r2SCAN_relaxations_in_the_main_cell": 91, "HSE06_relaxations": 38}, "host_crystal": {"lattice": "relaxed in r²SCAN", "primitive_cell_Å": ["3.3118 3.3118 2.9941", "-3.3118 -3.3118 2.9941", "3.3118 -3.3118 -2.9941"], "atoms_Å": ["Zr 0.0000 -1.6559 0.7485", "Zr 3.3118 -1.6559 2.2456", "Si 3.3118 -1.6559 -0.7485", "Si 0.0000 -1.6559 3.7426", "O 3.3118 -2.8747 -1.8211", "O 0.0000 -0.4371 4.8152", "O 1.2188 -1.6559 2.6700", "O 2.0930 -1.6559 0.3241", "O 0.0000 -3.7489 1.1729", "O 3.3118 0.4371 1.8211", "O -1.2188 -1.6559 2.6700", "O 4.5306 -1.6559 0.3241"], "static_permittivity_in_r2SCAN_xx_yy_zz": [12.6, 12.6, 11.9], "supercells": {"small": {"atoms": 96, "nearest_image_Å": 11.1}, "main": {"atoms": 180, "nearest_image_Å": 13.8, "matrix": [[-3, -2, -2], [2, 0, -1], [0, -1, 2]], "k_point": [0.23, -0.23, -0.25]}, "large": {"atoms": 360, "nearest_image_Å": 16}}}, "notes_on_the_results": {"notes_with_values_in_HSE06_unless_they_name_another_method": ["As the cell gives it, P_Si–H_i would also take the charge -4 within 0.3 eV of the conduction band. That isn't counted, as those electrons may be the host's own, and so may those of any level as near to that band.", "P_Si(-3) has more electrons than such parts usually hold, near the conduction band, so some may be the host's own.", "In HSE06 the host traps an electron by itself, 0.09 eV from the band's edge, so a further one that a defect holds no more than 0.05 eV deeper isn't counted."]}, "run_times": ["search of many r²SCAN relaxations, four at a time, in the small cell, 15 runs (96 to 97 atoms): 924 to 2,926 s each on 16 vCPUs (AMD EPYC).", "r²SCAN relaxation, in the main cell, 92 runs: 53 to 667 s each on 8 vCPUs (AMD EPYC).", "HSE06 band edges, in the primitive cell (12 atoms): 13 s on 32 vCPUs (AMD EPYC).", "r²SCAN band edges, in the primitive cell, 2 runs (12 atoms): 6 to 14 s each on 32 vCPUs (AMD EPYC).", "HSE06 relaxation, in the main cell, 39 runs: 6 to 29 s each on one H100.", "r²SCAN relaxation, in the large cell, 6 runs: 5 to 8 s each on one H100.", "PBE0 relaxation, in the main cell, 6 runs: 6 to 7 s each on one H100.", "PBE0 band edges, in the primitive cell (12 atoms): 22 s on 32 vCPUs (AMD EPYC)."]}